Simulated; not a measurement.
{"formula": "Ag3Cu2PuO6", "space_group": "C2/m", "property": "magnetic ground state among collinear orders", "method": {"name": "r²SCAN", "program": "dft", "known_error": "On compounds of Ce, Yb and the actinides in our tests, it told rightly whether a magnet has a net moment or is an antiferromagnet in 29 of 41, and gave moments to 30 of 43 that have no magnetic order."}, "notes": ["The moments are spins alone, and a site's is that within a sphere whose radius is about 0.4 of its atom's shortest bond.", "A label such as O1 counts that element's sites, in the structure's order.", "The values with spin–orbit coupling rest on a further run, with no atom moved and the spins started along c. All the others leave it out. A small change in an actinide's spin doesn't show that the coupling matters little.", "r²SCAN binds monovalent Cu in oxides too weakly against divalent Cu and the metal, by about 0.1 eV for each Cu atom in our test against measurement. So it makes Cu₂O unstable against CuO and Cu, though the real one is stable.", "A partly filled 5f shell has several states in r²SCAN, and a calculation can end in one that is up to 0.1 eV per atom above the lowest, with another gap and another ranking of the magnetic orders.", "The moments on plutonium are the spins alone, without the orbital moment, which opposes the spin and is usually as large or larger. The real moments on plutonium, and their order, may be quite different, or they may vanish.", "The fillings of the 5f orbitals in these states weren't compared, so some of the difference between them may not be a coupling of the spins.", "r²SCAN puts the filled 5f levels of plutonium too high and the empty ones too low, so the real gap may be much wider than r²SCAN's, as it was by 1.5 to 2 eV in our tests of three dioxides.", "With spin–orbit coupling a gap in r²SCAN is usually too narrow, so it needn't be nearer the real one than the gap without."], "caution": "Some of these results are doubtful; see the notes after them.", "structure": {"cell": {"a": 5.764, "b": 9.016, "c": 6.546, "beta": 104.68}, "sites": [["Ag", "2a", 0, 0, 0], ["Ag", "4g", 0, 0.3265, 0], ["Cu", "4h", 0, 0.1607, 0.5], ["Pu", "2d", 0, 0.5, 0.5], ["O", "4i", 0.0971, 0, 0.3353], ["O", "8j", 0.0754, 0.3227, 0.3226]], "relaxed_in": "r²SCAN", "starting_structure": "a calculated one from the Alexandria database"}, "values": {"magnetic_order": "antiferromagnetic", "kind_of_order_is_decided_in_this_method": true, "net_moment_μB_per_formula_unit": 0.0, "site_moments_μB": {"Cu": [0.64, -0.64], "Pu": [2.93, -2.93], "O1": [0.18, -0.18], "O2": [0.18, -0.18]}, "with_spin_orbit": {"sizes_of_spin_moments_μB": {"Cu": 0.63, "Pu": 2.73, "O": 0.17}}, "without_it_on_the_same_k_points": {"sizes_of_spin_moments_μB": {"Cu": 0.64, "Pu": 2.93, "O": 0.18}}, "list_of_orders": [{"order": "the ground state's order (spins opposed in none of the Cu–Cu pairs at 2.90 Å, all of the Cu–Pu pairs at 3.07 Å, all at 3.23 Å and all of the Cu–Cu pairs at 6.52 Å)", "energy_meV_per_magnetic_atom": -52}, {"order": "Cu opposed to Pu (spins opposed in none of the Cu–Cu pairs at 2.90 Å, all of the Cu–Pu pairs at 3.07 Å, all at 3.23 Å and none of the Cu–Cu pairs at 6.52 Å)", "energy_meV_per_magnetic_atom": -50}, {"order": "spins opposed in all of the Cu–Cu pairs at 2.90 Å, all of the Cu–Pu pairs at 3.07 Å, half at 3.23 Å and all of the Cu–Cu pairs at 6.52 Å", "energy_meV_per_magnetic_atom": -49}, {"order": "parallel spins", "energy_meV_per_magnetic_atom": 0}]}, "ground_state": {"method": "r²SCAN", "program": "dft", "energy_above_hull_meV_per_atom": 62}, "notes_on_the_results": {"notes": ["By their coarse meshes of k-points, the list's energies can be several meV off.", "Spins are parallel out to 2.90 Å, and opposed in all of the Cu–Pu pairs at 3.06 Å and in all at 3.23 Å.", "This is the lowest state found from 14 collinear starts. The list's distances and energies, per Cu or Pu atom, are from rougher runs with fewer k-points, on the structure relaxed from parallel spins. With the two compared states relaxed and with the full k-points, this state lies 53 meV per Cu or Pu atom below parallel spins. The list leaves out further states, from −48 up.", "The ground state's band edges weren't searched for again with spin–orbit coupling, so its gap with that may be too wide."]}}